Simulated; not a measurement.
{"formula": "GaTe", "space_group": "R3m", "property": "Seebeck coefficient against doping and temperature", "of": {"carriers": "electrons"}, "method": {"name": "Boltzmann equation at a constant relaxation time, on HSE06's bands with spin–orbit coupling, as our own script fitted them to its levels and r²SCAN's", "program": "The DFT code and BoltzTraP2 26.3.1", "known_error": "In our tests on 16 doped crystals with gaps under 1 eV in r²SCAN, it missed 66 measured coefficients by 20 μV/K in the median, and nine in ten by under 70. Our checks add no k-points between the lines that a note describes, so a value can occasionally be off by several times what they show, above all where many bands cross near an edge, as in a supercell."}, "notes": ["Each mass is that of one parabolic band with as many electrons and the same conductivity or Seebeck coefficient. Those are of the electrons alone, and count the undoped crystal's own among them.", "The values without an axis are for grains of all orientations side by side.", "While one sign of carrier conducts, the coefficient depends on how the relaxation time changes with energy, and not on its length. The second set of values has scattering in proportion to the density of states, which in doped crystals missed measurements by more, nearly always falling short, and sometimes had the wrong sign.", "Doping only moves the Fermi level in the static crystal's bands, which is crude at 10²¹ per cm³. Phonon drag and polarons are left out, and whether the crystal can be so doped or so heated isn't calculated.", "The remaining notes are on the crystal's structure and ground state.", "Without spin–orbit coupling, a narrow gap in r²SCAN+rVV10 of a compound of Sb, Te, Hg or Tl can be too wide as well as too narrow."], "caution": "Some of these results are doubtful; see the notes after them.", "structure": {"cell": {"a": 4.071, "c": 25.381}, "sites": [["Ga", "3a", 0, 0, 0], ["Ga", "3a", 0, 0, 0.0956], ["Te", "3a", 0, 0, 0.2839], ["Te", "3a", 0, 0, 0.4785]], "relaxed_in": "r²SCAN+rVV10", "starting_structure": "a calculated one from the Alexandria database"}, "values": {"net_doping_per_cm3": [1e+18, 1e+19, 1e+20, 1e+21], "seebeck_coefficient_microvolt_per_K": {"300 K": [-434, -241, -85, -30], "600 K": [-526, -330, -151, -58], "900 K": [-549, -390, -205, -86]}, "seebeck_coefficient_with_scattering_by_density_of_states_microvolt_per_K": {"300 K": [-389, -198, -54, -16], "600 K": [-473, -277, -100, -17], "900 K": [-446, -324, -138, -24]}, "seebeck_coefficient_by_axis_microvolt_per_K": {"a": {"300 K": [-436, -242, -86, -36], "600 K": [-529, -333, -156, -66], "900 K": [-577, -397, -213, -94]}, "c": {"300 K": [-431, -238, -81, -5], "600 K": [-518, -321, -139, -20], "900 K": [-477, -369, -180, -44]}}, "conductivity_over_relaxation_time_1e18_per_ohm_m_s": {"300 K": [0.1, 1.0, 9.9, 69], "600 K": [0.099, 0.99, 9.4, 68], "900 K": [0.097, 0.92, 8.8, 66]}, "conductivity_over_relaxation_time_by_axis_1e18_per_ohm_m_s": {"a": {"300 K": [0.11, 1.1, 11, 87], "600 K": [0.11, 1.1, 10, 85], "900 K": [0.11, 1.0, 9.9, 84]}, "c": {"300 K": [0.092, 0.91, 8.3, 34], "600 K": [0.084, 0.83, 7.7, 33], "900 K": [0.08, 0.72, 6.7, 32]}}, "undoped_seebeck_coefficient_microvolt_per_K": {"600 K": -63, "900 K": -71}, "undoped_seebeck_coefficient_with_scattering_by_density_of_states_microvolt_per_K": {"600 K": 308, "900 K": 193}, "undoped_seebeck_coefficient_by_axis_microvolt_per_K": {"a": {"600 K": -456, "900 K": -356}, "c": {"600 K": 346, "900 K": 250}}, "undoped_conductivity_over_relaxation_time_1e18_per_ohm_m_s": {"600 K": 0.001, "900 K": 0.031}, "undoped_conductivity_over_relaxation_time_by_axis_1e18_per_ohm_m_s": {"a": {"600 K": 0.00078, "900 K": 0.024}, "c": {"600 K": 0.0015, "900 K": 0.043}}, "undoped_carriers_of_each_sign_per_cm3": {"600 K": 5300000000000000.0, "900 K": 1.7e+17}, "fermi_level_above_the_conduction_band_bottom_eV": {"300 K": [-0.07, 0.0, 0.11, 0.42], "600 K": [-0.19, -0.06, 0.09, 0.41], "900 K": [-0.33, -0.15, 0.05, 0.4]}, "conductivity_mass_in_electron_masses": {"300 K": [0.27, 0.27, 0.29, 0.41], "600 K": [0.28, 0.29, 0.3, 0.41], "900 K": [0.31, 0.31, 0.32, 0.42]}, "seebeck_mass_in_electron_masses": {"300 K": [0.63, 0.63, 0.64, 1.0], "600 K": [0.64, 0.65, 0.66, 0.99], "900 K": [0.69, 0.69, 0.72, 1.0]}, "highest_power_factor_over_relaxation_time_1e10_W_per_m_K2_s": {"300 K": 7.7, "600 K": 24, "900 K": 49}, "doping_at_that_power_factor_per_cm3": {"300 K": 4e+19, "600 K": 8e+20, "900 K": 1e+21}, "seebeck_coefficient_at_that_power_factor_microvolt_per_K": {"300 K": -135, "600 K": -65, "900 K": -86}, "with_a_coefficient_of_at_least_100_microvolt_per_K": {"highest_power_factor_over_relaxation_time_1e10_W_per_m_K2_s": {"600 K": 22, "900 K": 48}, "doping_at_that_power_factor_per_cm3": {"600 K": 2e+20, "900 K": 7e+20}, "seebeck_coefficient_at_that_power_factor_microvolt_per_K": {"600 K": -121, "900 K": -101}}, "gap_of_these_bands_eV": 0.87}, "ground_state": {"method": "r²SCAN+rVV10", "program": "dft", "energy_above_hull_meV_per_atom": 0, "magnetic_order": "none"}, "notes_on_the_results": {"notes": ["The bands are r²SCAN's, corrected by a fit to HSE06's own levels at 58 k-points. Near the edges the fit misses a point that is left out of it by about 1 meV, on average.", "The bands have a gap of 0.87 eV, against a gap of 0.54 eV in r²SCAN with spin–orbit coupling.", "Within 0.3 eV of their bottom, the conduction bands have minima at the zone-boundary point k = (0, 0.5, 1) (3 valleys). Here k is in the reciprocal axes of the conventional cell. Valleys with a barrier of under 15 meV between them count as one. Where two bands cross, the interpolation can make the crossing look like a valley.", "The sums count the calculated bands' states within 1.2 eV of the band edges, with BoltzTraP2's limit on the Fermi function's argument (fd._FD_XMAX) set to 60. For the second set, our script finds the mean squared velocity at each energy in bins of 0.005 meV, on up to eight randomly shifted k-meshes.", "BoltzTraP2 interpolated the bands from 1,294 k-points that symmetry leaves distinct, and misses further points near the edges by about 1 meV. The crystal's lattice planes lie up to 8.5 Å apart, so each k-point near a band edge was put on a line of 16 across the zone, at right angles to those planes. As a check, the sums were repeated with lines of half as many, and with a Fourier series that is smoother from one line to the next, each time with other random shifts. That changes the given tables of Seebeck coefficients and conductivities by 3% or less, with a coefficient's size taken as at least 86 μV/K and at most 500.", "The undoped crystal's own electrons and holes change the coefficient by 10 μV/K or more up to 10¹⁸ per cm³ at 900 K, and the second set's often at heavier doping and lower temperature too. Those values hang on the gap, and on giving electrons and holes the same relaxation time.", "The undoped values hang on the gap, and the coefficient above all on the assumption that electrons and holes have the same relaxation time. At 600 and 900 K the two sets disagree even in its sign, so the bands alone don't settle it. At 600 K they hold only for a perfect crystal, since a real one's defects can outnumber so few carriers. At 300 K so few carriers cross the gap that they aren't given.", "The highest power factor is sought among the dopings of 10¹⁷ to 10²¹ per cm³ that give the coefficient the carriers' own sign, and leave the Fermi level within 0.5 eV of the gap. At 900 K it is still rising at one of those limits. At 600 and 900 K its coefficient is under 100 μV/K in size, so the carriers' own conduction of heat would leave a poor thermoelectric."]}, "run_times": {"this_property": ["r²SCAN single point, 2 runs (4 atoms): 5 s (100 k-points) and 8 s (392 k-points) on 4 vCPUs (AMD EPYC).", "r²SCAN single point with band energies, 2 runs (4 atoms, 242 k-points): 11 s (bands at 38 k-points) and 16 s (bands at 150 k-points) on 4 vCPUs (AMD EPYC).", "r²SCAN+SOC single point with band energies, 4 runs (4 atoms, 196 k-points): from 15 s (bands at 10 k-points) to 21 s (bands at 41 k-points) on 4 vCPUs (AMD EPYC), summing to 71 s.", "r²SCAN+SOC single point with band energies, 2 runs (4 atoms, 196 k-points): 12 s (bands at 98 k-points) and 14 s (bands at 91 k-points) on 16 vCPUs (AMD EPYC).", "Gaussian-process model of a hybrid's correction to the bands, 3 runs: 1 s each on 4 vCPUs (AMD EPYC), summing to 3 s.", "HSE06+SOC single point with band energies, 2 runs (4 atoms, 50 k-points, light settings): 73 s (bands at 20 k-points) and 90 s (bands at 28 k-points) on 16 vCPUs (AMD EPYC).", "r²SCAN+SOC single point with band energies, 5 runs (4 atoms, 196 k-points): from 48 s to 55 s (both of those: bands at 211 k-points) on 16 vCPUs (Intel Xeon), summing to 4.3 min.", "BoltzTraP2, band interpolation and Boltzmann transport, 3 runs (4 atoms, 8 bands): from 54 s to 79 s (both of those: 1,294 irreducible k-points) on 4 vCPUs (AMD EPYC), summing to 3.2 min.", "BoltzTraP2, band interpolation and search for valleys (4 atoms, 8 bands, 247 irreducible k-points): 19 s on 4 vCPUs (AMD EPYC).", "Together these used 2.3 vCPU-hours."]}}